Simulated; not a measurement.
{"material": "amorphous P₀.₇Al₀.₃O₁.₈₉N₀.₂₁ on GaN", "family": "amorphous insulators on GaN and silicon carbide", "design": {"channel": "GaN", "host": "P", "guest": "Al", "share": 0.3, "nitrogen": 0.1}, "what": "one cell of amorphous P₀.₇Al₀.₃O₁.₈₉N₀.₂₁", "formula": "Al11N7O71P26", "method": "Quenched from the melt with the learned potential PET-MAD, which also gave the vibrations, and relaxed with its cell in r²SCAN (our DFT code). The gap with vibrations is from one snapshot, so its difference from the gap at rest is noisy. A gap is at Γ. It passes over one filled level for every 20 anions, and up to as many empty ones that are spread over fewer than ten atoms. The optical permittivity is from r²SCAN in VASP.", "check_against_measurements": {"summary": "Barriers for holes were compared with 18 photoemission values from three groups, mostly of simple oxides on GaN. A change of insulator within one group's values was 0.63 eV off, against 1.03 eV for predicting no change, but among the metal oxides alone it was hardly better than predicting no change. Barriers for electrons failed the same check (1.6 eV off, no better than no change), and oxynitrides, the interface's own dipole and the other properties are unchecked.", "properties": {"barrier for holes": {"bar": "missed, with an error in a change of 0.63 eV, where 0.5 was allowed and predicting no change gives 1.03", "least_change_taken_as_resolved": "0.65 eV"}}, "failed": {"barrier for electrons": "an error in a change of 1.63 eV, against a bar of 0.50 and 1.60 for predicting no change"}}, "known_limit": "Against 12 measured cases on GaN and SiC, ten of this method's conduction edges were within about 0.8 eV, as often high as low. MgO's was about 3 eV too low, and that of an oxide of Al and Ti 1.5 eV too high. So a change in the barrier for electrons between insulators was no better than predicting none.", "caveats": ["By our own rule, a cell is partly crystallised if its cations' strongest Bragg peak is over half a perfect crystal's. Glassy ones have 0.15 to 0.4 of it, and some lie between.", "The hybrid's gaps of these glasses can miss those of real films by about 2 eV either way. Silica's is 9.9 eV against a measured 8.9 (Afanas'ev and Stesmans, 2000), and MgO's barriers on GaN are 2.3 eV for holes and 0.1 for electrons, against a measured 1.2 and 2.8 (Supardan and colleagues, 2019)."], "quench_ps": 14.1, "partly_crystallised": false, "density_g_cm3": 2.066, "optical_permittivity_zz": 2.127, "gap_ev": {"r2scan": 4.541, "hse06": 5.609, "dielectric_dependent_pbe0": 8.692, "dielectric_dependent_pbe0_with_vibrations": 8.557}, "cations": {"Al": {"anions_around": 4.273, "median_bond_angstrom": 1.786}, "P": {"anions_around": 4.0, "median_bond_angstrom": 1.543}}, "largest_force_left_ev_angstrom": 0.054, "structure_from_learned_potential": {"lattice_angstrom": [[12.286, 0.0, 0.0], [0.0, 12.286, 0.0], [0.0, 0.0, 12.286]], "sites_fractional": [["O", 0.6286, 0.5051, 0.0979], ["O", 0.5257, 0.6896, 0.8986], ["O", 0.7678, 0.7981, 0.7906], ["O", 0.4436, 0.4571, 0.1778], ["P", 0.4457, 0.2756, 0.4279], ["O", 0.3671, 0.8018, 0.2786], ["O", 0.7827, 0.966, 0.9123], ["P", 0.4538, 0.5874, 0.8743], ["P", 0.6824, 0.3814, 0.5782], ["P", 0.5328, 0.0133, 0.7067], ["N", 0.2093, 0.861, 0.6851], ["Al", 0.3569, 0.9016, 0.3705], ["P", 0.4706, 0.2026, 0.1042], ["O", 0.4478, 0.8701, 0.0788], ["Al", 0.478, 0.7537, 0.7718], ["O", 0.4466, 0.3497, 0.5196], ["Al", 0.8972, 0.4824, 0.235], ["P", 0.6923, 0.4548, 0.3573], ["P", 0.9166, 0.3558, 0.6458], ["P", 0.1629, 0.0824, 0.3385], ["O", 0.6607, 0.2671, 0.5596], ["O", 0.3211, 0.8554, 0.502], ["O", 0.8962, 0.5329, 0.9526], ["O", 0.4761, 0.9812, 0.3758], ["P", 0.8847, 0.1162, 0.6424], ["P", 0.728, 0.7047, 0.7204], ["O", 0.6284, 0.0685, 0.2638], ["O", 0.7018, 0.3377, 0.3274], ["O", 0.7952, 0.518, 0.3341], ["N", 0.4613, 0.0776, 0.1145], ["O", 0.9822, 0.661, 0.7999], ["Al", 0.8961, 0.5471, 0.8106], ["O", 0.6266, 0.0331, 0.7944], ["O", 0.9336, 0.8561, 0.6712], ["O", 0.4379, 0.3416, 0.747], ["O", 0.4507, 0.1034, 0.7143], ["P", 0.0374, 0.7425, 0.878], ["P", 0.4714, 0.9797, 0.031], ["N", 0.8823, 0.2347, 0.6792], ["O", 0.6091, 0.7128, 0.6944], ["O", 0.5902, 0.5129, 0.3042], ["O", 0.5965, 0.9628, 0.9882], ["O", 0.8649, 0.0392, 0.7371], ["O", 0.7589, 0.2018, 0.1786], ["P", 0.2218, 0.2034, 0.1226], ["O", 0.5016, 0.897, 0.712], ["O", 0.5071, 0.6521, 0.1841], ["O", 0.784, 0.0923, 0.5507], ["N", 0.3477, 0.2637, 0.1347], ["N", 0.6784, 0.954, 0.422], ["O", 0.6849, 0.1399, 0.9507], ["P", 0.2294, 0.9011, 0.5722], ["P", 0.9729, 0.5796, 0.0382], ["O", 0.5102, 0.2419, 0.9847], ["O", 0.7977, 0.7185, 0.5992], ["O", 0.5946, 0.0382, 0.5974], ["O", 0.3739, 0.3353, 0.331], ["O", 0.5458, 0.2636, 0.1782], ["O", 0.8004, 0.415, 0.6038], ["O", 0.4153, 0.6181, 0.7577], ["Al", 0.6468, 0.2122, 0.2714], ["P", 0.5911, 0.9688, 0.3263], ["O", 0.901, 0.865, 0.4741], ["Al", 0.1112, 0.4197, 0.1575], ["O", 0.048, 0.0387, 0.3467], ["O", 0.9787, 0.0738, 0.5689], ["O", 0.3693, 0.1689, 0.4519], ["O", 0.2473, 0.4344, 0.2093], ["O", 0.7683, 0.5947, 0.7585], ["N", 0.1615, 0.7503, 0.8617], ["O", 0.1417, 0.2895, 0.0937], ["O", 0.1805, 0.1658, 0.2432], ["O", 0.541, 0.2211, 0.3785], ["P", 0.8138, 0.2797, 0.0986], ["P", 0.8526, 0.8319, 0.584], ["P", 0.6337, 0.2588, 0.9392], ["P", 0.5495, 0.3884, 0.7728], ["O", 0.0734, 0.5065, 0.0514], ["O", 0.2732, 0.0342, 0.575], ["Al", 0.0048, 0.971, 0.475], ["P", 0.2356, 0.8419, 0.8119], ["O", 0.9158, 0.5963, 0.1468], ["Al", 0.2757, 0.0654, 0.9149], ["O", 0.9304, 0.4241, 0.7508], ["Al", 0.8709, 0.9054, 0.8028], ["O", 0.2081, 0.9534, 0.8679], ["O", 0.7467, 0.9054, 0.607], ["O", 0.0132, 0.6946, 0.9993], ["Al", 0.3619, 0.2211, 0.739], ["O", 0.8979, 0.2334, 0.0286], ["O", 0.2865, 0.1848, 0.8474], ["P", 0.2713, 0.1494, 0.5295], ["O", 0.2311, 0.1046, 0.0525], ["N", 0.6277, 0.2969, 0.8206], ["O", 0.1275, 0.9089, 0.5008], ["O", 0.9749, 0.851, 0.8821], ["O", 0.4096, 0.0085, 0.9288], ["O", 0.0225, 0.4292, 0.2617], ["O", 0.3553, 0.8148, 0.8266], ["P", 0.6767, 0.0209, 0.9106], ["O", 0.9983, 0.3695, 0.5606], ["O", 0.7055, 0.3201, 0.0177], ["O", 0.5446, 0.4864, 0.8498], ["P", 0.3547, 0.3793, 0.2145], ["P", 0.7, 0.9999, 0.5338], ["Al", 0.4784, 0.7917, 0.1984], ["O", 0.2523, 0.0005, 0.3336], ["O", 0.173, 0.1578, 0.4461], ["O", 0.2719, 0.229, 0.6211], ["O", 0.3818, 0.5439, 0.9585], ["O", 0.5908, 0.8672, 0.2528], ["O", 0.8323, 0.3895, 0.1507], ["O", 0.6577, 0.4655, 0.48], ["O", 0.6059, 0.4362, 0.6673], ["P", 0.5515, 0.5381, 0.1802]]}, "structure_after_r2scan": {"lattice_angstrom": [[12.353, 0.01, 0.321], [0.01, 11.982, 0.114], [0.321, 0.114, 12.694]], "sites_fractional": [["O", 0.628, 0.4992, 0.109], ["O", 0.5043, 0.6841, 0.8975], ["O", 0.7625, 0.7966, 0.7885], ["O", 0.4359, 0.4652, 0.1875], ["P", 0.4428, 0.2865, 0.4257], ["O", 0.3716, 0.8036, 0.2974], ["O", 0.7772, 0.9673, 0.9021], ["P", 0.439, 0.5788, 0.8686], ["P", 0.6878, 0.3817, 0.574], ["P", 0.5372, 0.0125, 0.7076], ["N", 0.1964, 0.8671, 0.6905], ["Al", 0.3623, 0.9036, 0.3869], ["P", 0.4734, 0.2101, 0.1048], ["O", 0.4551, 0.8681, 0.0975], ["Al", 0.4739, 0.7503, 0.771], ["O", 0.4427, 0.3717, 0.505], ["Al", 0.8878, 0.4803, 0.221], ["P", 0.6916, 0.4493, 0.3541], ["P", 0.9203, 0.3609, 0.634], ["P", 0.1732, 0.0903, 0.3496], ["O", 0.6625, 0.2651, 0.5592], ["O", 0.3257, 0.8569, 0.5167], ["O", 0.9103, 0.5189, 0.9462], ["O", 0.4818, 0.9818, 0.3922], ["P", 0.8868, 0.1148, 0.6339], ["P", 0.7285, 0.6965, 0.7264], ["O", 0.6282, 0.07, 0.2708], ["O", 0.7127, 0.3302, 0.3258], ["O", 0.7865, 0.5221, 0.3188], ["N", 0.4709, 0.0817, 0.1107], ["O", 0.9866, 0.6608, 0.797], ["Al", 0.9025, 0.5428, 0.8097], ["O", 0.6193, 0.0413, 0.7966], ["O", 0.9311, 0.8518, 0.6683], ["O", 0.4449, 0.3359, 0.7347], ["O", 0.4461, 0.0952, 0.7118], ["P", 0.0355, 0.7446, 0.8722], ["P", 0.4717, 0.9761, 0.0379], ["N", 0.8853, 0.2365, 0.6654], ["O", 0.6112, 0.6984, 0.7032], ["O", 0.5827, 0.4961, 0.3091], ["O", 0.5915, 0.9545, 0.9807], ["O", 0.8561, 0.0381, 0.7273], ["O", 0.7469, 0.2013, 0.1607], ["P", 0.2251, 0.2048, 0.1286], ["O", 0.5178, 0.8907, 0.7138], ["O", 0.5159, 0.6534, 0.1992], ["O", 0.7945, 0.0895, 0.5429], ["N", 0.3484, 0.2677, 0.1385], ["N", 0.6832, 0.9571, 0.4258], ["O", 0.6745, 0.1396, 0.9509], ["P", 0.2262, 0.9007, 0.5787], ["P", 0.9733, 0.5761, 0.0303], ["O", 0.5112, 0.2588, 0.9894], ["O", 0.8007, 0.7082, 0.607], ["O", 0.6043, 0.0427, 0.6027], ["O", 0.3624, 0.3298, 0.3315], ["O", 0.5431, 0.2693, 0.1788], ["O", 0.8039, 0.4189, 0.5942], ["O", 0.4065, 0.6151, 0.7567], ["Al", 0.6443, 0.2154, 0.2647], ["P", 0.5955, 0.969, 0.3378], ["O", 0.9075, 0.8555, 0.4776], ["Al", 0.1097, 0.4239, 0.1579], ["O", 0.061, 0.0404, 0.3603], ["O", 0.9856, 0.0682, 0.5688], ["O", 0.3762, 0.1747, 0.4663], ["O", 0.2399, 0.435, 0.2158], ["O", 0.7722, 0.5882, 0.7704], ["N", 0.1604, 0.7523, 0.8647], ["O", 0.1437, 0.2904, 0.1003], ["O", 0.186, 0.1679, 0.2488], ["O", 0.5392, 0.2341, 0.3739], ["P", 0.8096, 0.2786, 0.0831], ["P", 0.8542, 0.8249, 0.5856], ["P", 0.6328, 0.2647, 0.9352], ["P", 0.551, 0.3858, 0.7659], ["O", 0.0777, 0.5117, 0.0514], ["O", 0.2612, 0.0386, 0.5757], ["Al", 0.0121, 0.9625, 0.4789], ["P", 0.2312, 0.8482, 0.8098], ["O", 0.9064, 0.5953, 0.132], ["Al", 0.2766, 0.0652, 0.9237], ["O", 0.9315, 0.4261, 0.7367], ["Al", 0.8665, 0.9044, 0.7954], ["O", 0.2071, 0.9603, 0.8674], ["O", 0.7469, 0.8991, 0.6029], ["O", 0.0037, 0.6967, 0.9896], ["Al", 0.3596, 0.2191, 0.7389], ["O", 0.8939, 0.2292, 0.0143], ["O", 0.2952, 0.186, 0.8547], ["P", 0.2699, 0.158, 0.5352], ["O", 0.2364, 0.1048, 0.0608], ["N", 0.6276, 0.2957, 0.8177], ["O", 0.1319, 0.8973, 0.5052], ["O", 0.9714, 0.8546, 0.8704], ["O", 0.4015, 0.9957, 0.9459], ["O", 0.0108, 0.431, 0.2534], ["O", 0.3515, 0.8229, 0.8113], ["P", 0.6704, 0.0211, 0.9055], ["O", 0.004, 0.3802, 0.5505], ["O", 0.7087, 0.3266, 0.0028], ["O", 0.5377, 0.4841, 0.8406], ["P", 0.3481, 0.3807, 0.2204], ["P", 0.7059, 0.9995, 0.5335], ["Al", 0.4832, 0.7942, 0.2162], ["O", 0.2662, 0.011, 0.3488], ["O", 0.1811, 0.174, 0.4486], ["O", 0.2687, 0.2334, 0.6279], ["O", 0.3656, 0.5239, 0.9473], ["O", 0.5949, 0.8651, 0.2685], ["O", 0.8317, 0.3872, 0.1366], ["O", 0.6637, 0.4636, 0.475], ["O", 0.612, 0.4382, 0.6634], ["P", 0.5509, 0.5343, 0.191]]}, "run_times": ["r²SCAN and HSE06 on the channel's crystal in our DFT code (4 atoms): 11 s on 16 vCPUs (Intel Xeon).", "melt, quench and vibrations of the glass with PET-MAD, 6 runs (115 atoms): 2,395 to 2,851 s each on 4 vCPUs (AMD EPYC).", "r²SCAN relaxation of the glass in our DFT code, 5 runs (115 atoms): 349 to 838 s each on 16 vCPUs (Intel Xeon).", "levels of the glass in our DFT code, once with HSE06 and twice with dielectric-dependent PBE0, 5 runs (115 atoms): 348 to 466 s each on 16 vCPUs (Intel Xeon).", "r²SCAN relaxation of the glass in our DFT code, with no result: 1,314 s on 16 vCPUs (Intel Xeon).", "melt and quench of the insulator on the channel with PET-MAD, 10 runs (297 atoms): 1,341 to 1,916 s each on 16 vCPUs (AMD EPYC).", "r²SCAN relaxation of the stack in our DFT code, 10 runs (387 atoms): 606 to 2,445 s each on 16 vCPUs (Intel Xeon)."]}